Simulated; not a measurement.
{"formula": "Hf4NiCu", "space_group": "P4/mmm", "property": "plasma frequency and Fermi velocity", "method": {"name": "r²SCAN", "program": "The DFT code and BoltzTraP2 26.3.1", "known_error": "In our tests on 28 metals, its plasma frequencies missed the measured ones by 13% in the median and were mostly too high, most of all in the magnets Fe and FeSn, at 1.7 and 2.6 times the measured."}, "notes": ["BoltzTraP2 interpolated the bands from 616 irreducible k-points. The sums over the Fermi surface are at 300 K, without spin–orbit coupling. The plasma frequency is Drude's, unscreened. All electrons are taken to have one mean free path λ, which isn't calculated. Correlations that make electrons heavier are left out.", "These are the figures of the magnetic order that is given, and can change much with that order."], "caution": "The crystal's structure or ground state is in some doubt; see the notes after the results.", "structure": {"cell": {"a": 3.167, "c": 10.85}, "sites": [["Hf", "2g", 0, 0, 0.3399], ["Hf", "2h", 0.5, 0.5, 0.1485], ["Ni", "1a", 0, 0, 0], ["Cu", "1d", 0.5, 0.5, 0.5]], "relaxed_in": "r²SCAN", "starting_structure": "a calculated one from the Alexandria database"}, "values": {"plasma_frequency_eV": 3.43, "rms_fermi_velocity_1e5_m_per_s": 3.63, "resistivity_times_mean_free_path_1e-16_ohm_m2": 18.2, "lowest_plasma_frequency_eV": 2.85, "highest_plasma_frequency_eV": 3.69, "resistivity_times_mean_free_path_along_best_axis_1e-16_ohm_m2": 15.1, "resistivity_times_mean_free_path_along_worst_axis_1e-16_ohm_m2": 30.4}, "ground_state": {"method": "r²SCAN", "program": "dft", "energy_above_hull_meV_per_atom": 26, "magnetic_order": "antiferromagnetic", "kind_of_order_is_decided_in_this_method": false}, "notes_on_the_results": {"notes": ["The plasma frequency is 3.69 eV in the ab plane and 2.85 along c, with a root mean square of 3.43. On their own k-mesh, these sums have 0.62 states per eV and atom at the Fermi level.", "The resistivity times λ is 15.1 × 10⁻¹⁶ Ω m² in the ab plane and 30.4 along c, with a harmonic mean of 18.2.", "The remaining notes are on the crystal's structure and ground state.", "The magnetic order is undecided, since the lowest states are too close to rank with confidence. Only some starts reach its moments, and DFT often gives such a metal moments that the real one lacks, so this one's may not be real."]}, "run_times": {"this_property": ["r²SCAN single point with band energies, 8 runs (12 atoms, 384 k-points, spin-polarised): from 17 s (bands at 50 k-points) to 1.7 min (bands at 308 k-points) on 16 vCPUs, summing to 8.7 min.", "BoltzTraP2, band interpolation and Boltzmann transport, 4 runs (12 atoms): from 5 s (18 bands, 50 irreducible k-points) to 7 s (18 bands, 616 irreducible k-points) on 4 vCPUs (Intel Xeon), summing to 22 s.", "Together these used 2.3 vCPU-hours."]}}